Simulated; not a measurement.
{"title": "A matched pair for the selective deposition of Mo: Mo(CO)₆, with pyridine as the inhibitor, on TiN(100) and on SiO₂", "precursor": "Mo(CO)₆ [hexacarbonylmolybdenum]", "inhibitor": "pyridine", "co-reactant": "H₂ [hydrogen]", "series": ["Selective deposition: each precursor, after pyridine, on two surfaces. The first is bare TiN(100), and the second is amorphous SiO₂ with 4.1 OH per nm²", "Selective deposition: Mo(CO)₆ [hexacarbonylmolybdenum], after each inhibitor, on two surfaces. The first is bare TiN(100), and the second is amorphous SiO₂ with 4.1 OH per nm²"], "method": "Plane-wave PAW DFT, on periodic slabs. Learned potentials quenched any glass and proposed the poses and paths, and r²SCAN+rVV10 refined the lowest, so it gives the structures, bond lengths and charges. The other functionals' energies are single points on those structures, with hybrids only where the slab has a gap. A lower pose or path may exist, and only a few sorts of first reaction were searched. On a layer those were up to three sorts at what is left of the surface, and one attack on the inhibitor.", "known_errors": "Such calculations failed our test of whether they predict a measured selectivity. A kinetic rule, which we fixed beforehand, turned their energies into a call of growth on one surface, on the other, or with no selectivity. It was right for 22 of 50 published cases (44%), where always saying “no selectivity” is right for 25. Of the 25 selective cases it got 6 and had 3 backwards, and it called 9 of the other 25 selective. Where all the functionals agreed it was right for 19 of 38. On 24 further cases it got 11, as does that same guess. This tests the slabs, the energies and that rule together, and says nothing of any one energy's accuracy. The simpler comparisons of rates that are given here weren't tested themselves, and neither they nor the methods' agreement should be read as a forecast of whether or where a film grows. Each surface is one small, ideal patch, which is taken to stay as it is. A rate is that of the most reactive site that was found, however scarce, so a face with few such sites can seem as reactive as one with many. Steps, grain boundaries, dirt, later reactions, the precursor's decomposition in the gas and the growth of nuclei are left out, so a ratio of first steps' rates isn't a film's selectivity. This method's transition states missed our check against measurements: r²SCAN+rVV10 put 18 of 19, mostly of small molecules on silicon and metals, lower against the gas than experiments do, and was off by 0.38 eV on average (76% of their mean size, or 3.7 decades in a rate at 250 °C), and rev-vdW-DF2 by 0.30 eV (59%). A second check judged r²SCAN+rVV10's mean errors by pass marks that we fixed beforehand. Its measurements are mostly of small molecules, and its desorptions mostly of weakly bound ones, near 200 K. The 55 free-energy barriers to desorption from metals were 22% off, mostly too high, which passes, but is no better than guessing one value for all (rev-vdW-DF2 was 30% off, mostly too low, and misses). Without Au and Ag r²SCAN+rVV10's error is 32%, which would miss. The 31 on bare oxides and graphite were 18% off, which passes (rev-vdW-DF2 was 29% off, and misses). The 20 prefactors of desorption were 1.5 decades off, mostly too high, which only just passes, but is no better than guessing one value for all. The 16 free-energy barriers to a first reaction on metals were 26% off, mostly too low, which misses (rev-vdW-DF2 was 26% off, mostly too low, and misses). The 14 free-energy barriers to a layer's decomposition on metals were 51% off, mostly too high, which misses, and is no better than guessing one value for all (rev-vdW-DF2 was 50% off, and misses). The worst was four times too high, in a perfect layer that left its fragments no free site, and 3 more layers gave no value. The 10 chances that a precursor reacts at a collision were 4.2 decades off, too high in 8, which misses, and is no better than guessing one value for all (rev-vdW-DF2 was 4.0 decades off, too high in 8, and misses). About half of those references are our estimates from the dose that saturates a face, whereas the calculation is for its best site. The 12 chances that H₂ or CH₄ reacts at a collision with a metal were 1.6 decades off, too high in 12, which passes (rev-vdW-DF2 was 1.0 decades off, too high in 10, and passes). The 43 full layers' densities were 27% off, which misses. On metals the outcome was right for 42 of 43 molecules that react on heating, and 18 of 27 that leave whole, which misses. Another 5 of its slowest cases hadn't ended. No rate was checked for a precursor of Mo, Ru or Hf, on a native oxide, or for any precursor on a layer. The SiO₂ slab isn't in its lowest form. The values here count from the slab as it was prepared, unless they say otherwise.", "definitions": "Energies are electronic ones, in eV, with no zero-point term. A binding energy, a top and a reaction energy count from the surface and the molecule apart, and are negative where they lie lower. A reaction's top is its highest saddle, or what stands in for one, and its products may lie higher still. Its barrier is that top above the whole molecule's bound state, as it's given. No barrier was searched between that state and the gas or a path's start, so the desorption barrier is taken as the binding's size. A reaction's values are those of the site where its path was followed, and its product may lie lower at another. A table of the fastest reaction's rates takes each method's own fastest at each temperature. But on a layer each reaction's way in from the gas was followed too, and gives the top where it's the harder step. A layer's loss counts from the intact layer, with any co-reactant apart. It's that of one of the better-held molecules, so a weaker one may go sooner, and the last ones later. A method that has no value for it is given r²SCAN+rVV10's in the fates. Those and the uptakes are a freshly dosed layer's, before any co-reactant. A star marks what is bound to the surface, and ·H a molecule or ligand that has taken up a hydrogen.", "rates": {"about": "Rates are by transition-state theory, from each named method's energies on r²SCAN+rVV10's structures, with a value for each temperature. The spread is the range of the methods' logarithms. rev-vdW-DF2 and optB88-vdW are close kin, so their agreement shows little. Gases are ideal, with their translation, rigid rotation, symmetry number and spin. Calculated vibrations are r²SCAN+rVV10's harmonic ones, of the whole molecule and of the surface's light atoms that it engages. A small imaginary one counts as real, and any under 50 cm⁻¹ is raised to that. Estimated vibrations come from a rule of ours, which turns a gas's rigid motions into soft vibrations and is fitted to calculated ones, so their prefactors are only typical ones. On 919 calculated states, most of them outside that fit, it misses the free energy's thermal part by 12% on average (about 13-fold in a rate at 280 °C), and by far more with bulky ligands, so it's shifted to match a like calculated state where there is one. For a bulky precursor that is bonded or reacting on an insulator's layer, that shift instead comes from fits of ours to how tightly its structure is held, made on about 4,000 calculated states. With each face left out in turn, they miss those states' thermal part by 5% on average (about threefold in a rate at 250 °C). They're less sure in the most crowded states, and at a top that is no saddle. On a conductor's layer the same fits are used, and are less sure, since they were made on insulators. They're corrected there by half of their mean miss on the clean face, for that precursor or else for others. Every site is taken to cover 0.2 nm², to match the calculated one, to ignore its neighbours and to trap each molecule that strikes it while it's empty. Desorption follows from that by detailed balance. “At once” marks a constant over kT/h, about 10¹³ s⁻¹, where this theory fails and no spread is given. A reaction's rate is how fast an unreacted site is converted for good, if that were its only reaction. A product can fall back until its by-product leaves, or until a further step uses it up, which is assumed to take a second. Only the time that a site spends unreacted is counted, so a rate can exceed that step's. A layer's group that leaves as a molecule counts as lost only once it's in the gas. An H atom that splits off an arriving molecule on a metal is assumed not to return. The rate includes the wait for a molecule, so it can't exceed the collisions, and methods that all reach that limit may still differ on the barrier. Tunnelling, other conformers and a weakly bound molecule's free gliding are left out, so the spread isn't the whole error. These are single steps on an ideal face, and not rates of growth.", "celsius": [150, 250, 350], "pressures_Pa": {"precursor": 10, "inhibitor": 100, "co-reactant": 100}}, "surfaces": {"TiN(100)": {"is": "bare TiN(100)", "work_function_eV": {"r²SCAN+rVV10": 2.79}}, "SiO₂": {"is": "amorphous SiO₂ with 4.1 OH per nm²", "note": "This is one patch of 1.5 nm² of one glass, whose sites differ from each other and from other patches'. It has strained small rings, and hollows about 5 Å deep.", "slab's_band_edges_from_the_vacuum_eV": {"r²SCAN+rVV10": {"highest_filled": -8.15, "lowest_empty": -1.93}, "HSE06-D3(BJ)": {"highest_filled": -9.09, "lowest_empty": -1.75}}}}, "precursor_on_the_clean_surfaces": {"TiN(100)": {"whole_molecule": {"held_by": "2 bonds between its C and the face's Ti and 4 bonds between its O and the face's Ti", "shortest_distances_Å": {"its C to the face's Ti": 2.12, "its O to the face's Ti": 2.11}, "its_most_stretched_bond": "Mo–C, by 9%", "bader_charge_of_the_bound_molecule_e": -1.31, "binding_energy_eV": {"r²SCAN+rVV10": -1.66, "rev-vdW-DF2": -1.1, "optB88-vdW": -1.33, "spread": "0.56 eV (34%)"}, "vibrations": "calculated", "desorption": {"log10_prefactor_per_second_at_250_C": 19.5, "log10_rate_constant_per_second": {"r²SCAN+rVV10": [0.3, 4.0, 6.5], "rev-vdW-DF2": [7.0, 9.4, 11.0], "optB88-vdW": [4.2, 7.2, 9.1], "spread": [6.7, 5.4, 4.5]}}}, "fastest_reaction_by_r²SCAN+rVV10_at_250_C": {"equation": "Mo(CO)₆ → Mo(CO)₅* + CO* (one of its paths)", "doubts": ["Some of these results are doubtful; see the notes after them."], "sort": "scission of its Mo–CO bond", "lengths_at_its_top_Å": {"Mo–C, parting": 2.5}, "bader_charge_of_the_gas's_atoms_at_its_end_e": -1.59, "reaction_energy_eV": {"r²SCAN+rVV10": -2.49, "rev-vdW-DF2": -1.81, "optB88-vdW": -2.11, "spread": "0.68 eV (27%)"}, "vibrations": "calculated", "log10_prefactor_per_second_at_250_C": 13.7, "notes_on_the_results": {"doubts": ["Its saddle is DFT's version of a proposed path's top, and wasn't joined to the reactants and the product, so a higher one may lie on the way.", "Its reaction energy is that of a lower form of the product, to which no way was calculated."]}}, "other_reactions": [{"equation": "Mo(CO)₆ → MoC₆O₆*, with new covalent bonds", "no_result": "DFT followed it, but its top, its product or its rate was unsound, so its values are left out. As calculated it wasn't clearly faster than those that are given, though it might be."}, {"equation": "Mo(CO)₆ → Mo(CO)₅* + CO* (one of its paths)", "doubts": ["Some of these results are doubtful; see the notes after them."], "r²SCAN+rVV10": {"reaction_energy_eV": -2.49}, "notes_on_the_results": {"doubts": ["Its saddle is very loose, or another motion's.", "Its reaction energy is that of a lower form of the product, to which no way was calculated."]}}]}, "SiO₂": {"cell": "1.45 nm², 101 atoms before the gas, 1×1 k-points and 540 eV", "whole_molecule": {"held_by": "2 hydrogen bonds between its O and the face's H", "shortest_distances_Å": {"its O to the face's H": 1.9}, "bader_charge_of_the_bound_molecule_e": 0.0, "binding_energy_eV": {"r²SCAN+rVV10": -0.76, "rev-vdW-DF2": -0.64, "optB88-vdW": -0.95, "HSE06-D3(BJ)": -0.89, "ωB97M-V": -0.78, "spread": "0.31 eV (41%)"}, "vibrations": "calculated", "desorption": {"log10_prefactor_per_second_at_250_C": 17.6, "log10_rate_constant_per_second": {"r²SCAN+rVV10": [9.9, 11.4, 12.3], "rev-vdW-DF2": [11.3, 12.5, "at once"], "optB88-vdW": [7.5, 9.5, 10.8], "HSE06-D3(BJ)": [8.3, 10.1, 11.3], "ωB97M-V": [9.6, 11.1, 12.2], "spread": [3.8, 3.0, null]}}}, "fastest_reaction_by_r²SCAN+rVV10_at_250_C": {"equation": "Mo(CO)₆ → Mo(CO)₅* + CO", "sort": "loss of its CO to the gas", "lengths_at_its_top_Å": {"Mo–C, parting": 3.02, "Mo–O, forming": 2.88}, "reaction_energy_with_the_by_product_in_the_gas_eV": {"r²SCAN+rVV10": 0.25, "rev-vdW-DF2": 0.41, "optB88-vdW": 0.06, "HSE06-D3(BJ)": 0.16, "ωB97M-V": 0.05, "spread": "0.36 eV (144%)"}, "desorption_barrier_of_the_by_product_eV": {"r²SCAN+rVV10": 0.11, "rev-vdW-DF2": 0.09, "optB88-vdW": 0.14, "HSE06-D3(BJ)": 0.12, "ωB97M-V": 0.11, "spread": "0.05 eV (45%)"}, "vibrations": "calculated", "log10_prefactor_per_second_at_250_C": 13.3}}}, "inhibitor_on_the_clean_surfaces": {"TiN(100)": {"whole_molecule": {"held_by": "1 bond between its N and the face's Ti and 1 bond between its C and the face's Ti", "shortest_distances_Å": {"its N to the face's Ti": 2.06, "its C to the face's Ti": 2.26}, "its_most_stretched_bond": "C–C, by 6%", "bader_charge_of_the_bound_molecule_e": -1.06, "binding_energy_eV": {"r²SCAN+rVV10": -1.34, "rev-vdW-DF2": -0.94, "optB88-vdW": -1.07, "spread": "0.40 eV (30%)"}, "vibrations": "calculated", "desorption": {"log10_prefactor_per_second_at_250_C": 18.2, "log10_rate_constant_per_second": {"r²SCAN+rVV10": [2.6, 5.6, 7.6], "rev-vdW-DF2": [7.4, 9.5, 10.9], "optB88-vdW": [5.8, 8.2, 9.8], "spread": [4.8, 3.9, 3.3]}}}, "fastest_reaction_by_r²SCAN+rVV10_at_250_C": {"equation": "pyridine → C₅H₄N* + H*, by C–H scission, on the face's metal atoms", "doubts": ["Some of these results are doubtful; see the notes after them."], "sort": "scission of one of its C–H bonds on the face's metal atoms", "lengths_at_its_top_Å": {"C–H, parting": 1.75}, "bader_charge_of_the_gas's_atoms_at_its_end_e": -1.12, "reaction_energy_eV": {"r²SCAN+rVV10": -0.69, "rev-vdW-DF2": -0.35, "optB88-vdW": -0.56, "spread": "0.34 eV (49%)"}, "vibrations": "calculated", "log10_prefactor_per_second_at_250_C": 14.2, "notes_on_the_results": {"doubts": ["By r²SCAN+rVV10 at 250 °C its H could return within a second, so its rate holds only if that H is carried off."]}}, "other_reactions": [{"equation": "pyridine → C₅H₄N* + H*, by C–H scission, with the H going to the face's N", "r²SCAN+rVV10": {"reaction_energy_eV": -0.17}, "notes_on_the_results": {"doubts": ["At 250 °C its product mostly falls back."]}}]}, "SiO₂": {"cell": "1.45 nm², 101 atoms before the gas, 1×1 k-points and 540 eV", "whole_molecule": {"held_by": "1 hydrogen bond between its N and the face's H", "shortest_distances_Å": {"its N to the face's H": 1.55}, "bader_charge_of_the_bound_molecule_e": 0.1, "binding_energy_eV": {"r²SCAN+rVV10": -1.17, "rev-vdW-DF2": -1.15, "optB88-vdW": -1.32, "HSE06-D3(BJ)": -1.28, "ωB97M-V": -1.12, "spread": "0.20 eV (17%)"}, "vibrations": "calculated", "desorption": {"log10_prefactor_per_second_at_250_C": 16.7, "log10_rate_constant_per_second": {"r²SCAN+rVV10": [3.8, 6.3, 7.9], "rev-vdW-DF2": [4.1, 6.5, 8.1], "optB88-vdW": [2.1, 4.9, 6.8], "HSE06-D3(BJ)": [2.5, 5.3, 7.1], "ωB97M-V": [4.4, 6.7, 8.3], "spread": [2.3, 1.8, 1.5]}}}, "reactions": "None was found, of the sorts that are searched."}}, "inhibitor_layers": {"TiN(100)": {"form": "a layer of C₅H₄N from pyridine, held by C–Ti and N–Ti bonds (pyridine → C₅H₄N* + ½ H₂)", "doubts": ["Some of these results are doubtful; see the notes after them."], "molecules_in_the_cell": 8, "molecules_per_nm2": 4.5, "height_Å": 5.4, "bonds_to_the_face": {"C–Ti": {"for_each_molecule": 1.0, "mean_Å": 2.22}, "N–Ti": {"for_each_molecule": 1.0, "mean_Å": 2.19}}, "share_of_the_face_hidden_from_above": 0.89, "widest_opening_from_above_Å": 1.6, "widest_opening_with_one_missing_Å": 2.1, "energy_of_adding_the_first_eV": {"r²SCAN+rVV10": -0.8, "rev-vdW-DF2": -0.61, "optB88-vdW": -0.74, "spread": "0.19 eV (24%)"}, "loss_by_H₂": {"equation": "C₅H₄N* + H₂ → pyridine + H*", "reaction_energy_with_the_by_product_in_the_gas_eV": {"r²SCAN+rVV10": 0.79, "rev-vdW-DF2": 0.69, "optB88-vdW": 0.88, "spread": "0.19 eV (24%)"}, "vibrations": "calculated", "log10_rate_per_molecule_per_second": {"r²SCAN+rVV10": [-2.2, -1.1, -0.3], "rev-vdW-DF2": [-2.5, -1.3, -0.6], "optB88-vdW": [-3.0, -1.7, -0.9], "spread": [0.8, 0.6, 0.6]}}, "notes_on_the_results": {"doubts": ["The program warned of the cell with 1 molecule (density in vacuum).", "The program warned of the cell with 2 molecules (density in vacuum).", "The program warned of the cell with 3 molecules (density in vacuum).", "The program warned of the cell with 4 molecules (density in vacuum).", "The program warned of the cell with 5 molecules (density in vacuum).", "The program warned of the cell with 6 molecules (density in vacuum).", "The program warned of the cell with 7 molecules (density in vacuum).", "The program warned of the cell with 8 molecules (density in vacuum).", "The program warned of the cell with 9 molecules (density in vacuum).", "The program warned of the layer with a hole (density in vacuum)."]}}, "SiO₂": {"form": "a layer of whole pyridine molecules (pyridine → pyridine*)", "doubts": ["Some of these results are doubtful; see the notes after them."], "molecules_in_the_cell": 3, "molecules_per_nm2": 2.1, "height_Å": 2.8, "hydrogen_bonds": {"the face's O–H to its N": {"for_each_molecule": 1.0, "mean_Å": 1.63}}, "share_of_the_face_hidden_from_above": 0.55, "widest_opening_from_above_Å": 5.6, "widest_opening_with_one_missing_Å": 5.7, "face's_protons_left_in_the_cell": {"O–H": 6}, "energy_of_adding_the_first_eV": {"r²SCAN+rVV10": -1.17, "rev-vdW-DF2": -1.15, "optB88-vdW": -1.32, "HSE06-D3(BJ)": -1.28, "ωB97M-V": -1.12, "spread": "0.20 eV (17%)"}, "notes_on_the_results": {"doubts": ["By r²SCAN+rVV10 this form wouldn't be taken up in 100 s at 100 Pa and then stay for a second, between 100 and 300 °C, so the layer may not form.", "The layer that we call full hides 55% of the face, not counting the face's own groups, and has an opening 5.6 Å wide. One more molecule can be added, and only our criterion on its energy stops the layer there."]}}}, "precursor_on_a_full_layer": {"TiN(100)": {"cell": "1.78 nm², with 240 atoms in the slab and its layer, 2×2 k-points and a cutoff of 540 eV", "not_searched": ["The clean face's reaction Mo(CO)₆ → MoC₆O₆*, with new covalent bonds wasn't searched here."], "whole_molecule": {"held_by": "no bond or hydrogen bond, going by distances", "shortest_distances_Å": {"its O to an inhibitor's H": 2.39}, "height_of_its_Mo_above_the_undisturbed_layer's_highest_heavy_atom_Å": 3.2, "bader_charge_of_the_bound_molecule_e": -0.14, "binding_energy_eV": {"r²SCAN+rVV10": -0.45, "rev-vdW-DF2": -0.37, "optB88-vdW": -0.59, "spread": "0.22 eV (49%)"}, "vibrations": "estimated", "desorption": {"log10_rate_constant_per_second": {"r²SCAN+rVV10": [12.4, "at once", "at once"], "rev-vdW-DF2": ["at once", "at once", "at once"], "optB88-vdW": [10.7, 11.8, 12.5]}}}}, "SiO₂": "It wasn't calculated, since this layer isn't shown to stay at any of these temperatures, by any of the methods."}, "precursor_on_a_layer_with_one_molecule_missing": {"TiN(100)": {"cell": "1.78 nm², with 230 atoms in the slab and its layer, 2×2 k-points and a cutoff of 540 eV", "not_searched": ["The clean face's reaction Mo(CO)₆ → MoC₆O₆*, with new covalent bonds wasn't searched here."], "whole_molecule": {"held_by": "no bond or hydrogen bond, going by distances", "shortest_distances_Å": {"its O to an inhibitor's H": 2.34}, "height_of_its_Mo_above_the_undisturbed_layer's_highest_heavy_atom_Å": 2.8, "bader_charge_of_the_bound_molecule_e": -0.12, "binding_energy_eV": {"r²SCAN+rVV10": -0.52, "rev-vdW-DF2": -0.43, "optB88-vdW": -0.66, "spread": "0.23 eV (44%)"}, "vibrations": "estimated", "desorption": {"log10_prefactor_per_second_at_250_C": 16.4, "log10_rate_constant_per_second": {"r²SCAN+rVV10": [11.6, 12.5, "at once"], "rev-vdW-DF2": [12.6, "at once", "at once"], "optB88-vdW": [9.8, 11.1, 11.9], "spread": [2.8, null, null]}}}, "fastest_reaction_by_r²SCAN+rVV10_at_250_C": {"equation": "Mo(CO)₆ → Mo(CO)₅* + CO*", "doubts": ["Some of these results are doubtful; see the notes after them."], "sort": "scission of its Mo–CO bond", "lengths_at_its_top_Å": {"Mo–C, parting": 3.02}, "reaction_energy_eV": {"r²SCAN+rVV10": -0.28, "rev-vdW-DF2": 0.02, "optB88-vdW": -0.32, "spread": "0.34 eV (121%)"}, "vibrations": "estimated", "log10_prefactor_per_second_at_250_C": 10.6, "notes_on_the_results": {"doubts": ["By r²SCAN+rVV10 at 250 °C its product mostly falls back, so its rate rests on the assumed further step, and would be higher if that is quicker, as when its parts move apart on the metal or one of them desorbs."]}}}, "SiO₂": "It wasn't calculated, since this layer isn't shown to stay at any of these temperatures, by any of the methods."}, "comparison": {"about": "These are calculated steps on ideal slabs, and no forecast of whether or where a film grows, even where the methods agree. A rule that we built on such steps called 22 of 50 published cases of selective deposition rightly (44%), where always saying “no selectivity” gets 25. What follows comes from the same states as the rates above. The precursor's uptake is how often an empty site gains it for at least a second. Where the bound molecule stays that long, every collision is assumed to count, less any that a calculated saddle before that state turns back. Otherwise it's the collisions times the chance of its likeliest reaction that leaves its central atom there. It has a range where a product can fall back or carry that atom off, or where the whole molecule, if it ignored its neighbours, would fill most sites but leaves within a second, as the further step that uses that state up takes a second or no time. Where r²SCAN+rVV10 has a by-product leave within that second, its calculated exit is the further step, and gives no range. By our own criterion the inhibitor stays where a lone molecule takes the layer's form within 100 s at 100 Pa, and then can't return to the gas within a second. A form that loses an H to a metal, or an acidic one to a bare metallic nitride's N or a metal's adsorbed O (whose hop to the metal is assumed), stays instead unless it's over 0.2 eV uphill in free energy, with that H adsorbed or gone as H₂ at 0.1 Pa, and always where we lack the H's energy. The layer is then taken to be complete, unless heat removes one of its molecules, or takes one over the top of a scission on a metal (other than a β hydrogen's), within a second, which may only thin it, and the precursor then has no rate. Nor has it where a form that wouldn't last crosses such a top, or loses one of two fragments other than H, sooner than it returns to the gas. Otherwise, where no form stays the surface is taken to be clean, though a few molecules may still break there, and where only another form does, whose layer wasn't calculated, the precursor has no rate. A layer is full by our own cut-off on what a further molecule gains, and a missing molecule's site is as it was before the inhibitor came. Further bonds, cross-links and reactions of a molecule's leftover ligands are left out, and only a few sorts of loss were searched. A form that has given off a by-product is assumed not to return, though on a hydroxylated oxide it might, by taking a neighbouring OH's proton.", "the_inhibitor's_fate": {"TiN(100)": {"note": "These leave out its decomposition, which has no calculated rate.", "r²SCAN+rVV10": ["stays unless it decomposes", "stays unless it decomposes", "stays unless it decomposes"], "rev-vdW-DF2": ["stays unless it decomposes", "stays unless it decomposes", "stays but may not fill its layer"], "optB88-vdW": ["stays unless it decomposes", "stays unless it decomposes", "stays unless it decomposes"]}, "SiO₂": {"r²SCAN+rVV10": ["doesn't stay", "doesn't stay", "doesn't stay"], "rev-vdW-DF2": ["doesn't stay", "doesn't stay", "doesn't stay"], "optB88-vdW": ["doesn't stay", "doesn't stay", "doesn't stay"], "HSE06-D3(BJ)": ["doesn't stay", "doesn't stay", "doesn't stay"], "ωB97M-V": ["doesn't stay", "doesn't stay", "doesn't stay"]}}, "log10_of_the_precursor's_uptake_on_TiN(100)_over_that_on_SiO₂": {"without the inhibitor": {"r²SCAN+rVV10": [9.9, 8.8, 7.8], "rev-vdW-DF2": [11.5, "7.5 to 9.5", "3.9 to 7.8"], "optB88-vdW": [7.1, 6.4, "3.2 to 6.1"], "spread": [4.4, 3.1, 4.6]}}, "at_250_C": {"the inhibitor": "By r²SCAN+rVV10, on TiN(100) the inhibitor stays unless it decomposes, and on SiO₂ it doesn't stay. On TiN(100) the layer's form lasts only if the H that it loses is carried off. On TiN(100) H₂ removes a better-held molecule of the layer in about 10^1 s (C₅H₄N* + H₂ → pyridine + H*, +0.8 eV). What that leaves can differ from the calculated gap. On TiN(100) no rate is given for the layer's loss by heat.", "without the inhibitor": "By r²SCAN+rVV10, on TiN(100) the precursor is taken up by reacting (Mo(CO)₆ → Mo(CO)₅* + CO* (one of its paths)), at about 10^4 s⁻¹. On TiN(100) part of that reaction's way has no calculated top, so the rate may be too high. On SiO₂ the precursor is taken up by reacting (Mo(CO)₆ → Mo(CO)₅* + CO), at about 10^-5 s⁻¹. Its calculated uptake is at least tenfold faster on TiN(100) by all 3 methods."}}, "run_times": {"about": "Measured hours of all the calculations that this pair draws on, most of which other records share. A card is a GPU.", "programs": ["dft", "dft", "PET-MAD-S 1.6.0", "simple-dftd3 1.7"], "r²SCAN+rVV10": {"core_hours": 1558.0}, "rev-vdW-DF2": {"core_hours": 109.85}, "optB88-vdW": {"core_hours": 165.89}, "HSE06-D3(BJ)": {"core_hours": 0.12, "card_hours": 0.06}, "ωB97M-V": {"core_hours": 0.26, "card_hours": 0.13}, "searches, and other runs": {"core_hours": 441.91, "card_hours": 0.19}}}